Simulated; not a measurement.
{"formula": "KCu2NbS4", "space_group": "Ama2", "property": "Seebeck coefficient against doping and temperature", "of": {"carriers": "electrons"}, "method": {"name": "Boltzmann equation at a constant relaxation time, on r²SCAN's bands with spin–orbit coupling", "program": "The DFT code and BoltzTraP2 26.3.1", "known_error": "In our only tests with gaps over 1 eV in r²SCAN, on three oxides and TiCoSb, whose gaps reach 2.2 eV, it fell short of all 14 measured coefficients, typically by a third. Our checks add no k-points between the lines that a note describes, so a value can occasionally be off by several times what they show, above all where many bands cross near an edge, as in a supercell."}, "notes": ["Each mass is that of one parabolic band with as many electrons and the same conductivity or Seebeck coefficient.", "The values without an axis are for grains of all orientations side by side.", "While one sign of carrier conducts, the coefficient depends on how the relaxation time changes with energy, and not on its length. The second set of values has scattering in proportion to the density of states, which in doped crystals missed measurements by more, nearly always falling short, and sometimes had the wrong sign.", "The highest power factor is sought among the dopings of 10¹⁷ to 10²¹ per cm³ that give the coefficient the carriers' own sign, and leave the Fermi level within 0.5 eV of the gap.", "Doping only moves the Fermi level in the static crystal's bands, which is crude at 10²¹ per cm³. Phonon drag and polarons are left out, and whether the crystal can be so doped or so heated isn't calculated.", "The remaining notes are on the crystal's structure and ground state.", "r²SCAN puts Cu's and Ag's filled d levels too high, so such a compound's gap is typically 0.6 to 1.1 eV too narrow, and can close."], "structure": {"cell": {"a": 7.448, "b": 18.413, "c": 5.502}, "sites": [["K", "4b", 0.25, 0.1787, 0], ["Cu", "4a", 0, 0, 0.272], ["Cu", "4b", 0.25, 0.3957, 0.2525], ["Nb", "4b", 0.25, 0.3887, 0.7524], ["S", "4b", 0.25, 0.2917, 0.4938], ["S", "4b", 0.25, 0.494, 0.5174], ["S", "8c", -0.0007, 0.1053, 0.4992]], "relaxed_in": "r²SCAN", "starting_structure": "a calculated one from the Materials Project"}, "values": {"net_doping_per_cm3": [1e+18, 1e+19, 1e+20, 1e+21], "seebeck_coefficient_microvolt_per_K": {"300 K": [-700, -502, -306, -123], "600 K": [-758, -560, -362, -162], "900 K": [-785, -586, -388, -187]}, "seebeck_coefficient_with_scattering_by_density_of_states_microvolt_per_K": {"300 K": [-645, -447, -255, -100], "600 K": [-727, -529, -332, -138], "900 K": [-761, -563, -364, -166]}, "seebeck_coefficient_by_axis_microvolt_per_K": {"a": {"300 K": [-686, -488, -292, -114], "600 K": [-749, -551, -352, -154], "900 K": [-778, -580, -381, -181]}, "b": {"300 K": [null, null, null, null], "600 K": [null, null, null, null], "900 K": [-805, -607, -408, -210]}, "c": {"300 K": [-718, -520, -324, -133], "600 K": [-767, -569, -370, -168], "900 K": [-790, -592, -393, -192]}}, "conductivity_over_relaxation_time_1e18_per_ohm_m_s": {"300 K": [0.011, 0.11, 1.1, 10], "600 K": [0.0089, 0.089, 0.88, 8.1], "900 K": [0.0068, 0.068, 0.68, 6.1]}, "conductivity_over_relaxation_time_by_axis_1e18_per_ohm_m_s": {"a": {"300 K": [0.018, 0.18, 1.8, 15], "600 K": [0.013, 0.13, 1.3, 12], "900 K": [0.0099, 0.099, 0.98, 8.7]}, "b": {"300 K": [null, null, null, null], "600 K": [null, null, null, null], "900 K": [0.00068, 0.0068, 0.067, 0.64]}, "c": {"300 K": [0.014, 0.14, 1.4, 14], "600 K": [0.013, 0.12, 1.2, 12], "900 K": [0.0099, 0.099, 0.98, 9.1]}}, "undoped_seebeck_coefficient_microvolt_per_K": {"900 K": 239}, "undoped_seebeck_coefficient_with_scattering_by_density_of_states_microvolt_per_K": {"900 K": 456}, "undoped_seebeck_coefficient_by_axis_microvolt_per_K": {"a": {"900 K": 453}, "b": {"900 K": null}, "c": {"900 K": -154}}, "undoped_conductivity_over_relaxation_time_1e18_per_ohm_m_s": {"900 K": 7.7e-05}, "undoped_conductivity_over_relaxation_time_by_axis_1e18_per_ohm_m_s": {"a": {"900 K": 0.00014}, "b": {"900 K": 8.3e-06}, "c": {"900 K": 7.9e-05}}, "undoped_carriers_of_each_sign_per_cm3": {"900 K": 4500000000000000.0}, "fermi_level_above_the_conduction_band_bottom_eV": {"300 K": [-0.15, -0.09, -0.03, 0.06], "600 K": [-0.35, -0.23, -0.11, 0.03], "900 K": [-0.57, -0.39, -0.21, -0.02]}, "conductivity_mass_in_electron_masses": {"300 K": [2.5, 2.5, 2.6, 2.8], "600 K": [3.2, 3.2, 3.2, 3.5], "900 K": [4.1, 4.1, 4.2, 4.6]}, "seebeck_mass_in_electron_masses": {"300 K": [4.9, 5.0, 5.0, 4.7], "600 K": [3.9, 3.9, 3.8, 3.4], "900 K": [3.2, 3.2, 3.2, 2.9]}, "highest_power_factor_over_relaxation_time_1e10_W_per_m_K2_s": {"300 K": 17, "600 K": 22, "900 K": 22}, "doping_at_that_power_factor_per_cm3": {"300 K": 6e+20, "600 K": 7e+20, "900 K": 9e+20}, "seebeck_coefficient_at_that_power_factor_microvolt_per_K": {"300 K": -162, "600 K": -189, "900 K": -194}, "gap_of_these_bands_eV": 1.94}, "ground_state": {"method": "r²SCAN", "program": "dft", "energy_above_hull_meV_per_atom": 0, "magnetic_order": "none"}, "notes_on_the_results": {"notes": ["The bands have a gap of 1.94 eV, against a gap of 1.94 eV without spin–orbit coupling.", "Within 0.3 eV of their bottom, the conduction bands have minima at the zone-boundary point k = (0, 0.5, 0.5) (one valley), at the zone-boundary point k = (0.5, 1, 0) (one valley, shared by 2 bands, 0.02 eV higher), at a point near k = (0, 0.4, 0.01) (2 valleys, in one spin–orbit branch, 0.18 eV higher), at a point near k = (0, 0.58, 0) (2 valleys, in one spin–orbit branch, 0.19 eV higher) and further off at other points. Here k is in the reciprocal axes of the conventional cell. Valleys with a barrier of under 15 meV between them count as one. Where the coupling parts the spins, a valley that is named for a point may lie beside it. Where two bands cross, the interpolation can make the crossing look like a valley.", "The sums count the calculated bands' states within 1.2 eV of the band edges, with BoltzTraP2's limit on the Fermi function's argument (fd._FD_XMAX) set to 60. For the second set, our script finds the mean squared velocity at each energy in bins of 0.005 meV, on up to eight randomly shifted k-meshes.", "BoltzTraP2 interpolated the bands from 204 k-points that symmetry leaves distinct, and misses further points near the edges by about 2 meV. The crystal's lattice planes lie up to 9.2 Å apart, so each k-point near a band edge was put on a line of 12 across the zone, at right angles to those planes. As a check, the sums were repeated with lines of half as many, and with a Fourier series that is smoother from one line to the next, each time with other random shifts. That changes the given tables of Seebeck coefficients and conductivities by 5% or less, with a coefficient's size taken as at least 86 μV/K and at most 500. Any that it changes by over 5%, or doesn't give, is null, as is an axis's coefficient wherever its conductivity is. So is any mass or power factor that rests on one, or itself changes by over 10%, or whose best doping isn't settled.", "The undoped values hang on the gap, and the coefficient above all on the assumption that electrons and holes have the same relaxation time. At 900 K they hold only for a perfect crystal, since a real one's defects can outnumber so few carriers. At 300 and 600 K so few carriers cross the gap that they aren't given."]}, "run_times": {"this_property": ["r²SCAN+SOC single point with band energies, 2 runs (16 atoms, 24 k-points): 30 s (bands at 30 k-points) and 78 s (bands at 94 k-points) on 16 vCPUs (AMD EPYC).", "r²SCAN+SOC single point with band energies (16 atoms, 24 k-points, bands at 122 k-points): 2.0 min on 16 vCPUs (Intel Xeon).", "BoltzTraP2, band interpolation and Boltzmann transport, 3 runs (16 atoms, 36 bands): from 32 s (108 irreducible k-points) to 39 s (204 irreducible k-points) on 4 vCPUs (AMD EPYC), summing to 1.7 min.", "BoltzTraP2, band interpolation and search for valleys (16 atoms, 36 bands, 88 irreducible k-points): 3 s on 4 vCPUs (AMD EPYC).", "Together these used 68 vCPU-minutes."]}}